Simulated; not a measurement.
{"formula": "Bi2MnIrO8", "space_group": "Cmmm", "property": "Mössbauer parameters", "of": {"nucleus": "193Ir"}, "method": {"name": "r²SCAN", "program": "our DFT code", "known_error": "In our tests its isomer shifts missed 7 measured ones by 0.12 mm/s on average, of a range of 2.5, but none was in an alloy."}, "notes": ["The parameters are for atoms at rest. They are calculated with harder PAW data than usual. Velocities are for the γ ray of 73 keV. They are calculated without the U, on the structure and in the magnetic order that r²SCAN+U gave. The splitting has the sign of eQVzz, for the ground level's tabulated quadrupole moment Q of +751 mb (Stone, IAEA, INDC(NDS)-0833, 2021).", "The hyperfine field rests on the calculated magnetic order, leaves out its orbital and dipolar parts, which can be as large, and isn't given as a value. It has hardly been tested at this nucleus, and may be several times off.", "The isomer shift is against Ir metal, from the density at the nucleus by a straight line that is fitted to the measured shifts of 7 sites. So few sites make the known error itself unsure, and five of them are complex ions, which we calculated in salts of our own choice. We have compared this nucleus's splitting with measurement in only one oxide, where they agreed.", "Spin–orbit coupling is left out, which can move the gradients at and beside Bi and Ir. In our tests it moved some heavy elements' by next to nothing, and Bi's in Bi₂Se₃ by over half.", "The gradients are those of the magnetic state, whose order, uneven filling of the orbitals or slight distortion can give a site a gradient or an asymmetry that the structure's symmetry forbids.", "In our repeats, our DFT code's and VASP's largest splittings of this nucleus differed by over a quarter in 8 of 34 crystals.", "The gradient at Ir depends on how its open d shell is filled, which spin–orbit coupling, left out here, can change. In our tests on four salts of Fe with nearly degenerate d orbitals, the splittings were mostly 1.6 to 3 times too large.", "The remaining notes are on the crystal's structure and ground state.", "The magnetic orders were compared without spin–orbit coupling, which is strong on Ir, and can change which is lowest.", "r²SCAN+U can choose the wrong magnetic order, or give one to a crystal that really has none."], "caution": "The crystal's structure or ground state is in some doubt; see the notes after the results.", "values": {"sites": {"Ir": {"isomer_shift_mm_per_s": -0.26, "contact_hyperfine_field_T": null}}}, "structure": {"cell": {"a": 6.65, "b": 6.78, "c": 6.763}, "sites": [["Bi", "4k", 0, 0, 0.2477], ["Mn", "2b", 0.5, 0, 0], ["Ir", "2c", 0.5, 0, 0.5], ["O", "4g", 0.2095, 0, 0], ["O", "4h", 0.2137, 0, 0.5], ["O", "8n", 0, 0.3222, 0.2624]], "relaxed_in": "r²SCAN+U (U = 1.7 eV on Mn)", "starting_structure": "a calculated one from the Alexandria database"}, "ground_state": {"method": "r²SCAN+U", "program": "our DFT code", "energy_above_hull_meV_per_atom": 124, "magnetic_order": "antiferromagnetic", "kind_of_order_is_decided_in_this_method": false}, "notes_on_the_results": {"notes": ["At Ir the calculation gives a contact hyperfine field of size 42.1 T.", "By Löwdin's projections, Ir's d orbitals hold 6.78 electrons, and dxy + dx²−y² − (dxz + dyz)/2 − dz² is −0.22, with z along the axis of Vzz. These counts move charge from anions to cations, so they compare only between sites with like neighbours, and to about 0.03 electron. A positive imbalance makes Vzz more positive, but uneven p orbitals, which aren't counted, often outweigh it.", "The remaining notes are on the crystal's structure and ground state.", "The electrons with a U may settle in several states, and this is the lowest that a search found in this cell.", "The crystal comes out as a metal with its U, which suits insulators: a U favours moments, and an order of charges or orbitals that would open a gap can be missed."]}, "run_times": {"this_property": ["Our DFT code, r²SCAN single point (24 atoms, 32 k-points, spin-polarised): 2.6 min on 4 vCPUs (Intel Xeon).", "Our DFT code, r²SCAN single point, 2 runs (24 atoms, 288 k-points, spin-polarised): 2.4 to 3.2 min each on 16 vCPUs (Intel Xeon).", "Our DFT code, r²SCAN single point with electric field gradients, 2 runs (24 atoms, spin-polarised, 800 eV cutoff): 6.2 min (288 k-points) and 10 min (600 k-points) on 16 vCPUs (Intel Xeon).", "Together these used 6.1 vCPU-hours."]}}